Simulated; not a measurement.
{"formula": "C5H9DyN2O8", "space_group": "C222_1", "property": "Bader charges", "method": {"name": "r²SCAN+rVV10, with Bader's analysis of the density", "program": "our DFT code", "known_error": "In our tests on ten compounds of lanthanides with 4f in the core, our DFT code's charge on the lanthanide was 0.03 to 0.08 e higher than VASP's, and no other element's differed by more."}, "notes": ["Sites are numbered by element in the order of the structure's list, and are given only where an element's atoms differ by 0.05 e or more.", "A Bader charge is not an oxidation state: in a salt it's usually smaller, and in an alloy it also counts how the atoms share the space.", "Our own script averages the atoms' charges, and gives any maximum of the density on a bond between two like atoms of a non-metal or metalloid to those atoms.", "The remaining notes are on the crystal's structure and ground state.", "Dy is calculated as trivalent, with its 4f electrons held in the core, so their moment and levels are left out. Its PAW file is pslibrary's, regenerated with an added f projector that was set by agreement with VASP.", "The gap in r²SCAN+rVV10 is usually too narrow, but the 4f levels that are left out, above all Pr's and Tb's, can really lie inside a wide gap, and make the real one narrower still."], "values": {"mean_charges_e": {"N": -1.34, "H": 0.28, "Dy": 2.34, "C": 1.64, "O": -1.29}, "charges_of_unlike_sites_e": {"H1": 0.08, "H2": 0.18, "H3": 0.07, "H4": 0.5, "H5": 0.06, "H6": 0.52, "C1": 1.74, "C2": 1.31, "C3": 1.72, "C4": 1.73}, "mean_basin_volumes_Å3": {"N": 17.4, "H": 4.6, "Dy": 12.9, "C": 6.4, "O": 15.3}}, "structure": {"cell": {"a": 6.61, "b": 18.393, "c": 8.362}, "sites": [["N", "8c", 0.1403, 0.0603, 0.3335], ["H", "4a", 0.2559, 0, 0], ["H", "4b", 0, 0.1525, 0.25], ["H", "4b", 0, 0.813, 0.25], ["H", "8c", 0.1588, 0.0052, 0.3276], ["H", "8c", 0.1953, 0.2099, 0.0505], ["H", "8c", 0.2373, 0.0911, 0.3999], ["Dy", "4b", 0, 0.3568, 0.25], ["C", "4a", 0.4229, 0, 0], ["C", "4b", 0, 0.0933, 0.25], ["C", "4b", 0, 0.8728, 0.25], ["C", "8c", 0.2295, 0.2564, 0.9712], ["O", "8c", 0.0137, 0.4494, 0.0699], ["O", "8c", 0.1654, 0.0953, 0.7738], ["O", "8c", 0.1745, 0.3183, 0.0166], ["O", "8c", 0.1789, 0.256, 0.3426]], "relaxed_in": "r²SCAN+rVV10", "starting_structure": "a measured one from the Crystallography Open Database"}, "ground_state": {"method": "r²SCAN+rVV10", "program": "our DFT code", "energy_above_hull_meV_per_atom": 125, "magnetic_order_without_4f_moments": "none"}, "notes_on_the_results": {"notes": ["The basins leave out 4% of the cell, where the density is under 0.001 electrons per bohr³."]}, "run_times": {"this_property": ["Our DFT code, r²SCAN+rVV10 single point with Bader charges (50 atoms, 72 k-points): 37 s on 16 vCPUs (AMD EPYC)."]}}